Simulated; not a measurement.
{"formula": "UPTe", "space_group": "I4/mmm", "property": "Raman spectrum", "method": {"name": "harmonic modes at Γ, from force constants by displacements in r²SCAN", "program": "The DFT code, with our own scripts for the modes and their symmetries", "known_error": "In our tests on 8 metals, half of 23 measured Raman lines were met within 2.1%, but three were 13 to 15% off."}, "notes": ["The lines' areas aren't calculated.", "The magnetic order has less symmetry than the atoms, and the modes are averaged over its domains, so any splitting that it causes is left out.", "Scattering by magnons is left out.", "The k-points can move a metal's low modes far: in our tests a denser mesh raised one by half in one metal, and made a large imaginary one real in another.", "Wavevectors q are in the reciprocal axes of the conventional cell.", "The vibrations are calculated without spin–orbit coupling, which can shift them with such heavy atoms.", "The remaining notes are on the crystal's structure and ground state.", "A partly filled 5f shell has several states in r²SCAN, and a calculation can end in one that is up to 0.1 eV per atom above the lowest, with another gap and another ranking of the magnetic orders. In our tests, r²SCAN's volumes for metals with moments on uranium ran from 4% too small to 7% too large.", "DFT can miss strong correlation in the 5f bands of uranium, so the real states at the Fermi level may be quite different.", "r²SCAN can give a metal moments that are too large, or that the real one lacks, and can choose the wrong order."], "caution": "Some of these results are doubtful; see the notes after them.", "structure": {"cell": {"a": 4.141, "c": 17.098}, "sites": [["U", "4e", 0, 0, 0.1115], ["P", "4c", 0, 0.5, 0], ["Te", "4e", 0, 0, 0.3161]], "relaxed_in": "r²SCAN", "starting_structure": "a measured one from the Crystallography Open Database"}, "values": {"lines_allowed_by_symmetry": 4, "strongest_line_cm-1": null, "strongest_line_percent_of_area": null, "strongest_line_efficiency_1e-9_per_cm_per_sr": null, "total_efficiency_1e-9_per_cm_per_sr": null, "lines": [{"frequency_cm-1": 70, "symmetry": "Eg", "kinetic_energy_and_motion": "U 67%, Te 33%"}, {"frequency_cm-1": 90, "symmetry": "A1g", "kinetic_energy_and_motion": "Te 54%, U 46%"}, {"frequency_cm-1": 124, "symmetry": "A1g", "kinetic_energy_and_motion": "U 54%, Te 46%"}, {"frequency_cm-1": 136, "symmetry": "Eg", "kinetic_energy_and_motion": "Te 67%, U 33%"}], "optical_modes_by_where_symmetry_allows_them": {"Raman": "2A1g + 2Eg", "infrared": "2A2u + 3Eu", "neither Raman nor infrared": "B2u"}}, "ground_state": {"method": "r²SCAN", "program": "dft", "energy_above_hull_meV_per_atom": 6, "magnetic_order": "antiferromagnetic"}, "notes_on_the_results": {"notes": ["In r²SCAN the crystal has no gap, so any laser would be in resonance.", "Its harmonic spectrum, by frozen waves, has a mode of 104i cm⁻¹ at q = (1/2, 1/2, 1/2), so the crystal may distort at 0 K, and all of this is for the undistorted structure. r²SCAN can invent an imaginary mode in a magnetic metal: in our test it gave a stable ferromagnet (hcp Co) a large one, in two programs.", "The remaining notes are on the crystal's structure and ground state.", "The ground state's moments on uranium are the spins alone, without the orbital moments that spin–orbit coupling brings. The real moments on uranium, and their order, may be quite different, and in many such metals they vanish.", "A distortion to a lower symmetry strains the crystal by up to 0.5%, which is averaged out in the structure that is given."]}, "run_times": {"this_property": ["r²SCAN finite-difference Γ-point phonons with their ground state (6 atoms, 576 k-points, spin-polarised): 25 min on 16 vCPUs (Intel Xeon)."]}}